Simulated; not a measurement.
{"formula": "Ag2InF5", "space_group": "Cmcm", "property": "Seebeck coefficient against doping and temperature", "of": {"carriers": "electrons"}, "method": {"name": "Boltzmann equation at a constant relaxation time, on r²SCAN's bands with spin–orbit coupling", "program": "The DFT code and BoltzTraP2 26.3.1", "known_error": "In our only tests with gaps over 1 eV in r²SCAN, on three oxides and TiCoSb, whose gaps reach 2.2 eV, it fell short of all 14 measured coefficients, typically by a third. Our checks add no k-points between the lines that a note describes, so a value can occasionally be off by several times what they show, above all where many bands cross near an edge, as in a supercell."}, "notes": ["Each mass is that of one parabolic band with as many electrons and the same conductivity or Seebeck coefficient.", "The values without an axis are for grains of all orientations side by side.", "While one sign of carrier conducts, the coefficient depends on how the relaxation time changes with energy, and not on its length. The second set of values has scattering in proportion to the density of states, which in doped crystals missed measurements by more, nearly always falling short, and sometimes had the wrong sign.", "The highest power factor is sought among the dopings of 10¹⁷ to 10²¹ per cm³ that give the coefficient the carriers' own sign, and leave the Fermi level within 0.5 eV of the gap.", "Doping only moves the Fermi level in the static crystal's bands, which is crude at 10²¹ per cm³. Phonon drag and polarons are left out, and whether the crystal can be so doped or so heated isn't calculated.", "The remaining notes are on the crystal's structure and ground state.", "r²SCAN puts Cu's and Ag's filled d levels too high, so such a compound's gap is typically 1 to 2 eV too narrow, and can close."], "caution": "The crystal's structure or ground state is in some doubt; see the notes after the results.", "values": {"net_doping_per_cm3": [1e+18, 1e+19, 1e+20, 1e+21], "seebeck_coefficient_microvolt_per_K": {"300 K": [-410, -219, -72, null], "600 K": [-501, -305, -129, null], "900 K": [-554, -357, -172, null]}, "seebeck_coefficient_with_scattering_by_density_of_states_microvolt_per_K": {"300 K": [-366, -178, -47, null], "600 K": [-454, -260, -93, null], "900 K": [-506, -310, -130, null]}, "seebeck_coefficient_by_axis_microvolt_per_K": {"a": {"300 K": [-410, -219, -72, null], "600 K": [-501, -305, -129, null], "900 K": [-554, -357, -172, null]}, "b": {"300 K": [-410, -219, -72, null], "600 K": [-500, -305, -129, null], "900 K": [-554, -357, -172, null]}, "c": {"300 K": [null, null, -72, null], "600 K": [-501, -305, -130, null], "900 K": [-555, -358, -173, null]}}, "conductivity_over_relaxation_time_1e18_per_ohm_m_s": {"300 K": [0.053, 0.53, 5.1, null], "600 K": [0.052, 0.52, 5.1, null], "900 K": [0.051, 0.51, 5.0, null]}, "conductivity_over_relaxation_time_by_axis_1e18_per_ohm_m_s": {"a": {"300 K": [0.056, 0.56, 5.4, null], "600 K": [0.055, 0.54, 5.3, null], "900 K": [0.053, 0.53, 5.2, null]}, "b": {"300 K": [0.059, 0.59, 5.7, null], "600 K": [0.057, 0.57, 5.6, null], "900 K": [0.056, 0.56, 5.5, null]}, "c": {"300 K": [null, null, 4.3, null], "600 K": [0.044, 0.44, 4.3, null], "900 K": [0.043, 0.43, 4.2, null]}}, "undoped_seebeck_coefficient_microvolt_per_K": {"900 K": -784}, "undoped_seebeck_coefficient_with_scattering_by_density_of_states_microvolt_per_K": {"900 K": -831}, "undoped_seebeck_coefficient_by_axis_microvolt_per_K": {"a": {"900 K": -836}, "b": {"900 K": -874}, "c": {"900 K": -625}}, "undoped_conductivity_over_relaxation_time_1e18_per_ohm_m_s": {"900 K": 0.0012}, "undoped_conductivity_over_relaxation_time_by_axis_1e18_per_ohm_m_s": {"a": {"900 K": 0.0012}, "b": {"900 K": 0.0013}, "c": {"900 K": 0.0011}}, "undoped_carriers_of_each_sign_per_cm3": {"900 K": 2.2e+16}, "fermi_level_above_the_conduction_band_bottom_eV": {"300 K": [-0.06, 0.01, 0.14, null], "600 K": [-0.17, -0.05, 0.13, null], "900 K": [-0.31, -0.12, 0.1, null]}, "conductivity_mass_in_electron_masses": {"300 K": [0.53, 0.53, 0.55, null], "600 K": [0.54, 0.54, 0.56, null], "900 K": [0.55, 0.56, 0.57, null]}, "seebeck_mass_in_electron_masses": {"300 K": [0.52, 0.53, 0.53, null], "600 K": [0.53, 0.53, 0.54, null], "900 K": [0.53, 0.53, 0.54, null]}, "highest_power_factor_over_relaxation_time_1e10_W_per_m_K2_s": {"300 K": 3.0, "600 K": 8.5, "900 K": 15}, "doping_at_that_power_factor_per_cm3": {"300 K": 3e+19, "600 K": 9e+19, "900 K": 2e+20}, "seebeck_coefficient_at_that_power_factor_microvolt_per_K": {"300 K": -135, "600 K": -134, "900 K": -131}, "gap_of_these_bands_eV": 1.53}, "structure": {"cell": {"a": 4.228, "b": 12.565, "c": 10.418}, "sites": [["Ag", "8f", 0, 0.1264, 0.1054], ["In", "4c", 0, 0.827, 0.25], ["F", "4c", 0, 0.3081, 0.25], ["F", "8f", 0, 0.058, 0.6122], ["F", "8f", 0, 0.2901, 0.6091]], "relaxed_in": "r²SCAN", "starting_structure": "a calculated one from the Alexandria database"}, "ground_state": {"method": "r²SCAN", "program": "dft", "energy_above_hull_meV_per_atom": 59, "magnetic_order": "none"}, "notes_on_the_results": {"notes": ["The bands have a gap of 1.53 eV, against a gap of 1.57 eV without spin–orbit coupling.", "Within 0.3 eV of their bottom, the conduction bands have minima at Γ (one valley).", "The sums count the calculated bands' states within 1.2 eV of the band edges, with BoltzTraP2's limit on the Fermi function's argument (fd._FD_XMAX) set to 60. For the second set, our script finds the mean squared velocity at each energy in bins of 0.005 meV, on up to eight randomly shifted k-meshes.", "BoltzTraP2 interpolated the bands from 484 k-points that symmetry leaves distinct, and misses further points near the edges by about 1 meV. The crystal's lattice planes lie up to 10.4 Å apart, so each k-point near a band edge was put on a line of 12 across the zone, at right angles to those planes. As a check, the sums were repeated with lines of half as many, and with a Fourier series that is smoother from one line to the next, each time with other random shifts. That changes the given tables of Seebeck coefficients and conductivities by 5% or less, with a coefficient's size taken as at least 86 μV/K and at most 500. Any that it changes by over 5%, or doesn't give, is null, as is an axis's coefficient wherever its conductivity is. So is any mass or power factor that rests on one, or itself changes by over 10%, or whose best doping isn't settled.", "The undoped values hang on the gap, and the coefficient above all on the assumption that electrons and holes have the same relaxation time. At 900 K they hold only for a perfect crystal, since a real one's defects can outnumber so few carriers. At 300 and 600 K so few carriers cross the gap that they aren't given.", "A Seebeck coefficient is also null where the Fermi level would lie over 0.5 eV beyond the gap, which wasn't calculated.", "The remaining notes are on the crystal's structure and ground state.", "The crystal lies 59 meV per atom above another structure of this formula, one from Alexandria in space group Pnma."]}, "run_times": {"this_property": ["r²SCAN+SOC single point with band energies, 3 runs (16 atoms, 48 k-points): from 19 s (bands at 40 k-points) to 46 s (bands at 158 k-points) on 16 vCPUs (AMD EPYC), summing to 85 s.", "r²SCAN+SOC single point with band energies, 2 runs (16 atoms, 48 k-points): 43 s (bands at 152 k-points) and 63 s (bands at 151 k-points) on 16 vCPUs (Intel Xeon).", "BoltzTraP2, band interpolation and Boltzmann transport, 3 runs (16 atoms, 18 bands): from 17 s (276 irreducible k-points) to 21 s (484 irreducible k-points) on 4 vCPUs (AMD EPYC), summing to 58 s.", "BoltzTraP2, band interpolation and search for valleys (16 atoms, 18 bands, 187 irreducible k-points): 4 s on 4 vCPUs (Intel Xeon).", "Together these used 55 vCPU-minutes."]}}